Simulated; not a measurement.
{"formula": "Rb3Ba2NpO6", "space_group": "C2/m", "property": "magnetic ground state among collinear orders", "method": {"name": "r²SCAN", "program": "dft", "known_error": "On compounds of Ce, Yb and the actinides in our tests, it told rightly whether a magnet has a net moment or is an antiferromagnet in 29 of 41, and gave moments to 30 of 43 that have no magnetic order."}, "notes": ["The moments are spins alone, and a site's is that within a sphere whose radius is about 0.4 of its atom's shortest bond.", "A label such as O1 counts that element's sites, in the structure's order.", "The values with spin–orbit coupling rest on a further run, with no atom moved and the spins started along c. All the others leave it out. A small change in an actinide's spin doesn't show that the coupling matters little.", "A partly filled 5f shell has several states in r²SCAN, and a calculation can end in one that is up to 0.1 eV per atom above the lowest, with another gap and another ranking of the magnetic orders.", "The moments on neptunium are the spins alone, without the orbital moment, which opposes the spin and is usually as large or larger. The real moments on neptunium, and their order, may be quite different, or they may vanish.", "r²SCAN puts the filled 5f levels of neptunium too high and the empty ones too low, so the real gap may be much wider than r²SCAN's, as it was by 1.5 to 2 eV in our tests of three dioxides.", "With spin–orbit coupling a gap in r²SCAN is usually too narrow, so it needn't be nearer the real one than the gap without."], "caution": "Some of these results are doubtful; see the notes after them.", "structure": {"cell": {"a": 6.622, "b": 11.417, "c": 6.816, "beta": 108.64}, "sites": [["Rb", "2a", 0, 0, 0], ["Rb", "4g", 0, 0.3369, 0], ["Ba", "4h", 0, 0.1662, 0.5], ["Np", "2d", 0, 0.5, 0.5], ["O", "4i", 0.2837, 0, 0.6867], ["O", "8j", 0.2002, 0.3636, 0.6859]], "relaxed_in": "r²SCAN", "starting_structure": "a calculated one from the Alexandria database"}, "values": {"magnetic_order": "ferromagnetic", "kind_of_order_is_decided_in_this_method": false, "net_moment_μB_per_formula_unit": 2.0, "magnetisation_T": 0.095, "site_moments_μB": {"Np": 1.85, "O1": -0.03, "O2": -0.04}, "with_spin_orbit": {"sizes_of_spin_moments_μB": {"Np": 1.7}, "net_spin_moment_μB_per_formula_unit": 1.87}, "without_it_on_the_same_k_points": {"sizes_of_spin_moments_μB": {"Np": 1.85}, "net_spin_moment_μB_per_formula_unit": 2.0}, "list_of_orders": [{"order": "parallel spins", "energy_meV_per_magnetic_atom": 0}, {"order": "spins opposed in none of the Np–Np pairs at 6.60 Å and all at 6.82 Å", "energy_meV_per_magnetic_atom": 0.1}, {"order": "spins opposed in half of the Np–Np pairs at 6.60 Å and none at 6.82 Å", "energy_meV_per_magnetic_atom": 0.3}, {"order": "spins opposed in half of the Np–Np pairs at 6.60 Å and all at 6.82 Å", "energy_meV_per_magnetic_atom": 0.3}, {"order": "spins opposed in all of the Np–Np pairs at 6.60 Å and all at 6.82 Å", "energy_meV_per_magnetic_atom": 0.7}]}, "ground_state": {"method": "r²SCAN", "program": "dft", "energy_above_hull_meV_per_atom": 0}, "notes_on_the_results": {"notes": ["By their coarse meshes of k-points, the list's energies can be several meV off.", "The lowest orders that were compared lie within 1 meV per magnetic atom of each other, so in this method the crystal would order only below about 10 K, if at all, unless other pairs of spins couple more strongly.", "The magnetic order is undecided, since the lowest states are too close to rank with confidence. One of them has opposed spins and no net moment, and the values are for another.", "This is the lowest state found from seven collinear starts. The list's distances and energies, per Np, are from rougher runs with fewer k-points, on the structure relaxed from parallel spins. With the full k-points, and relaxed only where that promised a gain, the best other state lies 0.1 meV per Np higher. In the rougher runs, an opposed order at +0.3 meV per Np has a gap in r²SCAN that is 0.08 eV wider than parallel spins'. The list leaves out further states, from +0.8 up."]}}